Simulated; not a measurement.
{"formula": "Mn2Al3Si3O11(OH)3", "space_group": "P2_1/m", "property": "relaxed structure and ground state", "method": {"name": "vdW-DF-cx", "program": "VASP 6.6.1", "in_general": "The crystal is relaxed with density functional theory in VASP, a plane-wave PAW code, using vdW-DF-cx, a nonlocal van der Waals functional, with spin. DFT starts from a learned potential's guess (PET-MAD or PET-OMat) where that lies near the starting structure, and from the starting structure too where the guess goes far. A few collinear magnetic orders are tried wherever a moment survives, and the relaxation keeps the starting symmetry unless such an order lowers it. All this is at 0 K, for perfectly ordered crystals, without zero-point energy, spin–orbit coupling or a Hubbard U. VASP gives the energies, forces and stresses, and our own optimiser moves the atoms and the cell, with the stress corrected for the finite cutoff.", "caveats": ["This functional's exchange is a GGA's, which makes a magnetic insulator's gap far too narrow, or closes it. In our test rev-vdW-DF2 gave NiCl₂ 1.0 eV, where HSE06 gave 4.2.", "This is ideal sursassite. The mineral also holds some Ca, Mg and Fe."]}, "notes": ["This functional's exchange is a GGA's, which makes a magnetic insulator's gap far too narrow, or closes it. In our test rev-vdW-DF2 gave NiCl₂ 1.0 eV, where HSE06 gave 4.2."], "values": {"volume_Å3_per_atom": 9.12, "density_g_per_cm3": 3.66, "formation_energy_eV_per_atom": -2.41, "band_gap_eV": 2.4, "least_direct_gap_eV": 2.4, "magnetic_order": "antiferromagnetic", "net_spin_moment_μB_per_formula_unit": 0.0, "largest_atomic_spin_moment_μB": 4.15}, "structure": {"cell": {"a": 8.657, "b": 5.764, "c": 9.673, "beta": 109.09}, "sites": [["Mn", "2e", 0.2475, 0.25, 0.329], ["Mn", "2e", 0.3343, 0.25, 0.6877], ["Al", "2a", 0, 0, 0], ["Al", "2b", 0.5, 0, 0], ["Al", "2c", 0, 0, 0.5], ["H", "2e", 0.056, 0.25, 0.737], ["H", "2e", 0.2115, 0.25, 0.9709], ["H", "2e", 0.4463, 0.25, 0.1787], ["Si", "2e", 0.6551, 0.25, 0.4868], ["Si", "2e", 0.7073, 0.25, 0.8052], ["Si", "2e", 0.8063, 0.25, 0.1947], ["O", "2e", 0.0589, 0.25, 0.6328], ["O", "2e", 0.0897, 0.25, 0.9232], ["O", "2e", 0.4101, 0.25, 0.0671], ["O", "2e", 0.4908, 0.25, 0.3481], ["O", "2e", 0.5724, 0.25, 0.8943], ["O", "2e", 0.5873, 0.25, 0.6309], ["O", "2e", 0.9098, 0.25, 0.0795], ["O", "2e", 0.9514, 0.25, 0.3603], ["O", "4f", 0.1842, 0.5143, 0.1707], ["O", "4f", 0.2291, 0.5121, 0.5011], ["O", "4f", 0.3096, 0.5205, 0.8306]], "relaxed_in": "vdW-DF-cx", "starting_structure": "a measured one from the Crystallography Open Database", "before_relaxation": {"space_group": "P2_1/m", "cell": {"a": 8.709, "b": 5.794, "c": 9.779, "beta": 108.95}, "sites": [["Mn", "2e", 0.2283, 0.25, 0.3252], ["Mn", "2e", 0.33, 0.25, 0.6869], ["Al", "2a", 0, 0, 0], ["Al", "2b", 0.5, 0, 0], ["Al", "2c", 0, 0, 0.5], ["H", "2e", 0.06, 0.25, 0.731], ["H", "2e", 0.2068, 0.25, 0.966], ["H", "2e", 0.44, 0.25, 0.176], ["Si", "2e", 0.6545, 0.25, 0.4941], ["Si", "2e", 0.7065, 0.25, 0.8067], ["Si", "2e", 0.8072, 0.25, 0.1917], ["O", "2e", 0.0627, 0.25, 0.631], ["O", "2e", 0.0879, 0.25, 0.9272], ["O", "2e", 0.4152, 0.25, 0.0706], ["O", "2e", 0.4888, 0.25, 0.3565], ["O", "2e", 0.5714, 0.25, 0.8935], ["O", "2e", 0.5893, 0.25, 0.6366], ["O", "2e", 0.9141, 0.25, 0.0807], ["O", "2e", 0.9487, 0.25, 0.3515], ["O", "4f", 0.1858, 0.5177, 0.1668], ["O", "4f", 0.2399, 0.5132, 0.4995], ["O", "4f", 0.3093, 0.5246, 0.837]]}}, "measured": ["The calculation began from the structure of COD 9013690 (Nagashima et al., American Mineralogist, 2009, doi:10.2138/am.2009.3223)."], "notes_on_the_results": {"notes": ["Relaxed Mn₂Al₃Si₃O₁₁(OH)₃: space group P2_1/m, 50 atoms in the primitive cell, 9.12 Å³ per atom, 3.66 g/cm³", "Neighbours: Mn1 has 6 O (5 at 2.05 to 2.29 and 1 at 2.68 Å) [MnO₆ octahedron, uneven bonds, angles 68 to 104°; 3 more O at 3.12 to 3.18 Å]. Mn2 has 7 O at 2.14 to 2.43 Å. Al1 and Al2 have 6 O at 1.85 to 1.98 Å [AlO₆ octahedron, angles 82 to 98°]. Al3 has 6 O (2 at 1.89, 2 at 1.93 and 2 at 1.98 Å) [AlO₆ octahedron, angles 82 to 98°]. H1, H2 and H3 have 1 O at 1.00 to 1.02 Å, and face 1 O at 1.56 to 1.73 Å (O–H···O 170 to 177°). Si1, Si2 and Si3 have 4 O at 1.60 to 1.68 Å [SiO₄ tetrahedron, angles 102 to 114°]. O1 has 1 H at 1.02 Å, 2 Al at 1.89 Å (Al–O–Al 100°) and 1 Mn at 2.27 Å. O2 and O3 have 1 H at 1.00 to 1.02 Å and 2 Al at 1.85 to 1.90 Å (Al–O–Al 99 to 102°). O4 has 1 H at 1.56 Å on another atom, 1 Si at 1.60 Å and 1 Mn at 2.05 Å (Si–O–Mn 133°). O5 has 1 Si at 1.66 Å, 2 Al at 1.98 Å and 1 Mn at 2.36 Å. O6 has 2 Si at 1.67 and 1.68 Å (125° apart) and 1 Mn at 2.43 Å. O7 has 1 Si at 1.64 Å and 2 Al at 1.92 Å. O8 has 1 Si at 1.68 Å, 2 Al at 1.93 Å and 1 Mn at 2.68 Å. O9 and O11 have 1 Si at 1.62 to 1.63 Å, 1 Al at 1.89 to 1.91 Å and 1 Mn at 2.10 to 2.14 Å. O10 has 1 Si at 1.68 Å, 1 Al at 1.98 Å (Si–O–Al 127°) and 2 Mn at 2.29 and 2.30 Å. The shortest Al–Al distance is 2.88 Å, Si–Si 2.96 Å, Al–Si 2.99 Å, Mn–Si 3.05 Å, Mn–Al 3.21 Å and Mn–Mn 3.30 Å.", "Formation energy: −2.410 eV per atom, from antiferromagnetic fcc Mn (space group Fm-3m, not its usual form), fcc Al (space group Fm-3m), H₂ molecules, Si (space group Fd-3m) and O₂ molecules.", "Magnetism: antiferromagnetic, with no net moment. Spins are opposed in all of the Mn1–Mn2 pairs at 3.30 Å and in none at 4.67 Å. The spins form alternating (001) layers, 3.3 to 5.9 Å apart. The moments within atomic spheres, whose radii are about 0.4 of each atom's shortest bond and so grow with it, are Mn1 ±4.04, Mn2 ±4.15, O4 ±0.04, O9 ±0.03, O11 ±0.03 μB. A doubled cell would be over our limit of 80 atoms, so spins that are one cell apart were parallel in every start.", "This is the lowest state found from four collinear starts. On the structure relaxed from parallel spins, rougher runs with fewer k-points give the states these energies in meV per Mn, by the share of Mn1–Mn2 pairs that are opposed: this order (all at 3.30 Å and none at 4.67 Å), −9.5; all at 3.30 Å and all at 4.67 Å, −7.8; none at 3.30 Å and all at 4.67 Å, −4.2; parallel, 0. With the full k-points, and relaxed only where that promised a gain, this state lies 9.6 meV per Mn below parallel spins. Relaxing this order promised next to no gain, so its structure is the one to which the parallel start relaxed.", "Band gap (vdW-DF-cx): 2.40 eV, direct, at the zone-boundary point k = (0.5, 0, 0). The conduction bands are as low at the zone-boundary point k = (0, 0, 0.5), to within 0.01 eV. Here k is in the reciprocal axes of the conventional cell."]}, "run_times": {"this_calculation": ["The learned potential PET-OMat, first guess at the structure, which DFT may not use (50 atoms): 17 s on 4 vCPUs (AMD EPYC).", "VASP, vdW-DF-cx single point, 8 runs (50 atoms, spin-polarised): from 2.2 min (12 k-points, light settings) to 13 min (48 k-points) on 32 vCPUs, summing to 43 min.", "The learned potential PET-OMat, finite-difference Hessian to precondition DFT's relaxation (50 atoms): 22 s on 4 vCPUs (AMD EPYC).", "VASP, vdW-DF-cx relaxation (50 atoms, 12 k-points, spin-polarised, 4 steps): 10 min on 32 vCPUs (Intel Xeon).", "VASP, vdW-DF-cx single point with band energies (50 atoms, 48 k-points, bands at 103 k-points, spin-polarised): 39 min on 32 vCPUs (AMD EPYC).", "Together these used 49 vCPU-hours."]}}